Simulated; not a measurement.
{"material": "amorphous Al₆₀P₂₈B₁₂ oxide", "family": "silicate glasses and oxynitrides", "design": {"base": "Al", "second": "P", "second_percent": 28, "third": "B", "third_percent": 12, "fourth": null, "fourth_percent": 0, "nitrogen": 0}, "nominal_atomic_percent": {"Al": 21.58, "B": 4.32, "O": 64.03, "P": 10.07}, "method": "One cell of this glass, which learned potentials quenched from the melt and DFT then relaxed. One cell's values scatter about the glass's. Springs kept the hot anions from pairing. So fast a quench leaves more disorder than a real glass has, and the composition may really crystallise or unmix. VASP then calculated the cells in r²SCAN+rVV10 at one k-point, without spin. A cell counts as relaxed if no force is over 0.15 eV/Å. A learned potential proposes how the ions follow a strain or a field, and directions in which it slides are pinned. That can leave one cell's modulus a fifth too high. The moduli are Voigt's averages, an upper bound. Neighbours are counted within 1.32 times the cation's usual distance to its three nearest anions, and their means are over the cations. The mean bond length averages each kind of bond's median. The formation energy is from the elements' crystals and molecules, whose runs had their own cutoff and k-meshes, with no correction. The electrons' responses are plain r²SCAN's. The spectrum is of independent electrons on a finer mesh, with the empty bands raised by HSE06's shift. Tauc's line is fitted where α is 30,000 to 200,000 per cm, and no gap is given where it ends well below the cells' lowest transitions. The index is at 633 nm, from ε∞ in a finite field, with that spectrum's dispersion.", "check_against_measurements": {"summary": "Against measurements on dense films and bulk glasses of oxides and oxynitrides, this method's mean error, and its root-mean-square error in a change, were: density 1% low and 5% (45 cases); Young's modulus 18% low and 21% (29 cases); index 1% high and 3% (34 cases); dielectric constant κ 3% low and 37% (76 cases); Tauc gap 13% low and 23% (31 cases, and 1 with no value). Over amorphous materials of all sorts, they were 1% high and 2% for 50 bond lengths, and 1% high and 13% for 53 coordination numbers. No formation energy or thermal conductivity was compared.", "properties": {"density": {"bar": "met", "least_change_taken_as_resolved": "12%"}, "Young's modulus": {"bar": "missed, with an error in a change of 21% (23% among films), against a bar of 11% and 64% for predicting no change", "least_change_taken_as_resolved": "26%"}, "refractive index": {"bar": "missed, with an error in a change of 4.1% among films, against a bar of 3.5% and 19% for predicting no change", "least_change_taken_as_resolved": "7%"}, "dielectric constant κ": {"bar": "missed, with an error in a change of 37% (45% among films), against a bar of 15% and 90% for predicting no change", "least_change_taken_as_resolved": "57%"}, "Tauc gap": {"bar": "missed, with an error in a change of 23%, against a bar of 9% and 39% for predicting no change", "least_change_taken_as_resolved": "26%"}, "mean bond length": {"bar": "missed, with an error in a change of 2.7% among films, against a bar of 2% and 22% for predicting no change", "least_change_taken_as_resolved": "4%"}, "mean coordination number": {"bar": "missed, with an error in a change of 13% (15% among films), against a bar of 10% and 69% for predicting no change", "least_change_taken_as_resolved": "17%"}}}, "atoms_in_the_cell": {"Al": 22, "B": 4, "O": 64, "P": 10}, "density_g_per_cm3": 2.761, "youngs_modulus_gpa": 99.816, "mean_coordination": 4.167, "mean_bond_length_angstrom": 1.687, "formation_energy_ev_per_atom": -2.89, "bulk_modulus_gpa": 69.737, "shear_modulus_gpa": 39.564, "failures": [], "structure_from_the_learned_potential": {"cubic_cell_side_angstrom": 10.553, "positions_angstrom": {"Al": [[2.235, 5.288, 6.217], [3.113, 1.748, 3.521], [0.322, 2.83, 5.185], [1.912, 3.706, 9.18], [5.28, 0.135, 4.431], [4.256, 8.537, 9.882], [1.74, 4.552, 3.703], [9.54, 1.751, 7.5], [5.773, 5.844, 10.111], [0.461, 6.604, 1.841], [8.732, 7.358, 10.181], [4.433, 5.887, 3.58], [7.736, 9.894, 1.175], [9.396, 6.759, 4.699], [7.997, 1.642, 4.915], [1.091, 8.728, 3.241], [8.317, 5.241, 1.265], [0.221, 9.063, 10.496], [6.634, 0.503, 7.333], [9.652, 4.938, 6.689], [3.592, 10.54, 6.414], [9.62, 8.006, 7.642]], "B": [[6.84, 8.328, 8.514], [5.032, 5.267, 7.387], [8.73, 4.145, 3.977], [7.093, 1.418, 2.468]], "O": [[6.194, 1.44, 8.753], [4.697, 1.811, 0.093], [5.43, 4.24, 0.594], [6.417, 2.404, 1.779], [8.735, 2.514, 8.848], [0.559, 8.585, 1.591], [8.152, 0.832, 1.932], [9.79, 6.73, 6.455], [0.135, 1.128, 5.909], [3.94, 2.804, 2.176], [9.834, 9.399, 6.563], [7.85, 7.408, 4.281], [2.543, 0.449, 2.266], [5.661, 4.764, 4.097], [4.382, 6.448, 6.944], [9.241, 2.843, 4.243], [10.1, 3.244, 6.759], [7.165, 8.712, 2.313], [4.456, 2.644, 4.657], [9.559, 6.441, 0.921], [8.966, 0.082, 4.503], [6.691, 1.155, 3.774], [8.914, 9.114, 0.175], [9.022, 4.992, 8.391], [5.83, 7.85, 9.312], [1.836, 6.676, 0.657], [3.43, 0.417, 4.72], [3.684, 9.129, 0.869], [8.867, 5.051, 5.015], [5.0, 4.231, 6.47], [6.882, 3.06, 5.388], [2.022, 7.009, 6.636], [2.318, 4.372, 7.652], [0.23, 3.817, 9.657], [1.513, 10.123, 9.906], [6.365, 10.443, 0.2], [2.158, 1.954, 9.315], [0.155, 7.246, 3.636], [3.473, 5.5, 2.148], [3.794, 8.779, 6.399], [0.761, 9.747, 4.574], [0.054, 0.789, 8.483], [5.635, 5.143, 8.539], [2.842, 4.499, 10.468], [2.305, 0.245, 7.548], [7.268, 6.334, 0.311], [1.713, 2.748, 4.005], [3.064, 5.401, 4.609], [0.738, 4.99, 2.433], [4.84, 10.273, 2.717], [2.85, 8.662, 3.134], [10.379, 7.87, 9.218], [8.523, 3.964, 0.147], [0.808, 4.666, 5.32], [6.842, 9.439, 7.809], [6.234, 9.202, 4.663], [8.094, 1.165, 6.643], [4.447, 10.275, 9.237], [5.297, 0.536, 6.242], [5.476, 7.252, 3.341], [3.125, 7.931, 8.662], [8.238, 4.556, 2.823], [8.036, 7.596, 8.497], [4.232, 6.606, 0.083]], "P": [[5.459, 0.684, 9.836], [5.503, 3.63, 5.111], [5.08, 2.902, 1.194], [6.676, 8.161, 3.65], [1.535, 0.656, 8.819], [3.046, 5.785, 0.696], [10.163, 10.314, 5.371], [3.31, 7.596, 7.202], [9.277, 3.815, 9.4], [3.472, 9.766, 2.228]]}}, "structure_relaxed_by_dft": {"cubic_cell_side_angstrom": 10.583, "positions_angstrom": {"Al": [[2.244, 5.304, 6.241], [3.138, 1.772, 3.54], [0.313, 2.83, 5.185], [1.937, 3.712, 9.199], [5.299, 0.116, 4.444], [4.265, 8.555, 9.931], [1.74, 4.571, 3.725], [9.562, 1.764, 7.507], [5.79, 5.86, 10.146], [0.465, 6.628, 1.84], [8.755, 7.379, 10.213], [4.438, 5.904, 3.583], [7.751, 9.908, 1.186], [9.407, 6.779, 4.704], [7.998, 1.652, 4.936], [1.073, 8.754, 3.243], [8.355, 5.254, 1.26], [0.214, 9.086, 10.519], [6.643, 0.498, 7.358], [9.699, 4.956, 6.685], [3.596, 10.566, 6.422], [9.644, 8.025, 7.657]], "B": [[6.856, 8.354, 8.551], [5.058, 5.297, 7.41], [8.75, 4.154, 3.977], [7.109, 1.41, 2.485]], "O": [[6.204, 1.419, 8.786], [4.731, 1.809, 0.111], [5.447, 4.242, 0.598], [6.449, 2.406, 1.786], [8.778, 2.54, 8.862], [0.571, 8.604, 1.581], [8.167, 0.808, 1.96], [9.805, 6.755, 6.459], [0.109, 1.129, 5.911], [3.983, 2.807, 2.195], [9.867, 9.426, 6.581], [7.856, 7.412, 4.289], [2.582, 0.467, 2.272], [5.657, 4.772, 4.099], [4.402, 6.483, 6.962], [9.253, 2.845, 4.251], [10.123, 3.252, 6.758], [7.187, 8.722, 2.326], [4.443, 2.674, 4.697], [9.591, 6.464, 0.919], [8.95, 0.077, 4.544], [6.687, 1.159, 3.794], [8.937, 9.134, 0.183], [9.081, 5.01, 8.391], [5.852, 7.879, 9.368], [1.847, 6.677, 0.667], [3.447, 0.427, 4.729], [3.689, 9.141, 0.891], [8.897, 5.064, 5.016], [5.035, 4.27, 6.479], [6.886, 3.072, 5.385], [2.037, 7.019, 6.676], [2.359, 4.38, 7.671], [0.253, 3.832, 9.654], [1.495, 10.158, 9.921], [6.39, 10.473, 0.213], [2.168, 1.957, 9.337], [0.13, 7.276, 3.636], [3.494, 5.506, 2.147], [3.781, 8.806, 6.416], [0.715, 9.789, 4.557], [0.071, 0.818, 8.478], [5.655, 5.175, 8.569], [2.851, 4.511, 10.495], [2.329, 0.246, 7.58], [7.295, 6.338, 0.308], [1.717, 2.765, 4.021], [3.066, 5.425, 4.622], [0.74, 5.024, 2.46], [4.855, 10.268, 2.736], [2.834, 8.701, 3.147], [10.406, 7.897, 9.238], [8.594, 4.004, 0.122], [0.811, 4.685, 5.346], [6.851, 9.465, 7.84], [6.253, 9.212, 4.673], [8.098, 1.185, 6.673], [4.453, 10.298, 9.303], [5.309, 0.515, 6.26], [5.486, 7.268, 3.354], [3.158, 7.953, 8.686], [8.258, 4.565, 2.818], [8.061, 7.626, 8.529], [4.243, 6.615, 0.086]], "P": [[5.477, 0.675, 9.881], [5.507, 3.649, 5.125], [5.115, 2.904, 1.206], [6.689, 8.172, 3.659], [1.544, 0.663, 8.836], [3.058, 5.792, 0.7], [10.165, 10.342, 5.384], [3.328, 7.618, 7.226], [9.333, 3.838, 9.402], [3.48, 9.796, 2.242]]}}, "run_times": ["melt and quench on the learned potential PET-MAD-S 1.6 (with VASP's single points, to correct its pressure), 6 runs (100 atoms): 6,182 to 11,534 s each on 4 vCPUs (AMD EPYC).", "r²SCAN+rVV10 relaxation in VASP, 6 runs (100 atoms): 231 to 544 s each on 16 vCPUs (AMD EPYC, Intel Xeon).", "r²SCAN response to a field in VASP, 4 runs (100 atoms): 607 to 1,671 s each on 16 vCPUs (AMD EPYC, Intel Xeon).", "r²SCAN+rVV10 force constants in VASP, 4 runs (100 atoms): 357 to 734 s each on 16 vCPUs (AMD EPYC, Intel Xeon).", "r²SCAN+rVV10 elastic constants in VASP, 6 runs (100 atoms): 595 to 1,905 s each on 16 vCPUs (AMD EPYC, Intel Xeon).", "HSE06 levels in VASP, 4 runs (100 atoms): 99 to 149 s each on 16 vCPUs (AMD EPYC, Intel Xeon).", "r²SCAN optical spectrum in VASP, 4 runs (100 atoms): 393 to 550 s each on 16 vCPUs (AMD EPYC, Intel Xeon)."]}